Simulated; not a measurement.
{"formula": "LaPtIn", "space_group": "P-62m", "property": "orbital make-up of the electronic states", "method": {"name": "r²SCAN, with Löwdin's projections of the states", "program": "our DFT code", "known_error": "In our tests on 61 crystals, our DFT code and VASP agreed within 0.05 eV on a centre and 1 point on a share nine times in ten, but another choice of orbitals often changes a share by 10 to 60% of itself, and typically moves a centre by 0.1 eV, or by 0.3 for an early metal's d and 0.7 for a metal's p."}, "notes": ["Our DFT code projects the states on free atoms' orbitals, made orthogonal by Löwdin's method, and our own script averages over energy, so counts and shares are approximate.", "A shell's centre is the mean energy of the middle 80% of its filled states, over all its element's atoms, and its marks are the means around their 10% and 90% points. Its count includes its share of the bonds, so a formally empty shell has one too.", "Energies are from the Fermi level, and states are counted down to −12 eV, or −17 for La 5d, In 5s and In 5p. A shell may have gaps between its marks, so its centre is a mean and needn't be a level. Weight in a distant band can pull a mark far out, and the centre too.", "Densities of states are of both spins, and are converged to about 5%, except beside narrow peaks and in dips. Those at the Fermi level are averaged over about 0.1 eV, so beside a steep edge they take in its tail.", "The rest of the states lies in shells that aren't named, such as most elements' outer s, or in no orbital, as between the atoms. Most metals' empty p shells aren't projected on, so their neighbours' counts and shares take in part of that weight.", "The d shell of La is wide enough to take in part of the neighbours' states, so its weight in the filled states and at the Fermi level can be too high.", "The f shell of La is empty in the free atom, so its count is mixed in from other states, and its weight in the filled states and at the Fermi level depends much on the projection.", "These states are calculated without spin–orbit coupling, which would split In 5p and Pt 5d."], "caution": "The crystal's structure or ground state is in some doubt; see the notes after the results.", "structure": {"cell": {"a": 7.774, "c": 4.129}, "sites": [["La", "3f", 0.4137, 0, 0], ["Pt", "1a", 0, 0, 0], ["Pt", "2d", "1/3", "2/3", 0.5], ["In", "3g", 0.7535, 0, 0.5]], "relaxed_in": "r²SCAN", "starting_structure": "a calculated one from the Materials Project"}, "values": {"filled_shells": {"La 5d": {"electrons_per_atom": 2.1, "centre_eV": -2.55, "lower_mark_eV": -5.5, "upper_mark_eV": -0.3}, "La 4f": {"electrons_per_atom": 0.2, "centre_eV": -1.92, "lower_mark_eV": -3.8, "upper_mark_eV": -0.2}, "Pt 5d": {"electrons_per_atom": 8.9, "centre_eV": -3.3, "lower_mark_eV": -4.2, "upper_mark_eV": -2.4}, "In 5s": {"electrons_per_atom": 1.2, "centre_eV": -5.62, "lower_mark_eV": -7.7, "upper_mark_eV": -1.7}, "In 5p": {"electrons_per_atom": 2.0, "centre_eV": -2.47, "lower_mark_eV": -5.6, "upper_mark_eV": -0.3}}, "states_at_the_fermi_level_per_eV_per_atom": 0.79, "mean_states_per_eV_per_atom_in_ranges_from_the_fermi_level": {"−1.5 to 0 eV": 0.51, "−0.3 to 0 eV": 0.68, "0 to 0.3 eV": 0.6, "0 to 1.5 eV": 0.53}, "shares_at_the_fermi_level_percent": {"La 5d": 39, "In 5p": 36, "Pt 5d": 9, "La 4f": 6, "In 5s": 2, "the rest": 8}, "states_at_the_fermi_level_per_eV_per_atom_of_its_element": {"La 5d": 0.93, "La 4f": 0.14, "Pt 5d": 0.22, "In 5s": 0.039, "In 5p": 0.85}}, "ground_state": {"method": "r²SCAN", "program": "our DFT code", "energy_above_hull_meV_per_atom": 0, "magnetic_order": "none"}, "notes_on_the_results": {"notes": ["Within 1.5 eV of the Fermi level the density of states, per eV and atom and averaged over about 0.1 eV, is highest (0.91) at the upper end of that range. Within 1.5 eV of the Fermi level it is lowest (0.23) at −1.40 eV.", "The remaining notes are on the crystal's structure and ground state.", "Learned potentials relaxed some other structures of this formula and put them higher, and DFT didn't calculate them, so one may still be lower."]}, "run_times": {"this_property": ["Our DFT code, r²SCAN single point with density of states (9 atoms, 324 k-points, 1,600-point k-mesh for the density of states): 19 s on 16 vCPUs (AMD EPYC)."]}}